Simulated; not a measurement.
{"formula": "Ba5In2Bi6", "space_group": "Pbam", "property": "relaxed structure and formation energy", "method": {"name": "r²SCAN+rVV10", "program": "dft"}, "notes": ["A learned potential took the relaxation's first steps, and DFT finished it. No distortion of lower symmetry was looked for, except any that an order of spins or orbitals brings, so the crystal may be unstable against one.", "The values with spin–orbit coupling rest on a further run, with no atom moved. All the others leave it out.", "The hull is built from a list of measured and predicted phases of these elements, in the same method. Most of those were relaxed by a learned potential and then loosely by DFT, which in a few left the potential's cell as it was.", "Without spin–orbit coupling, which lowers free atoms of Tl, Pb, Bi and Po, the cohesive energy is too high.", "A label such as Ba1 counts that element's sites, in the structure's order.", "The formation energy is relative to bcc Ba, fcc In and rhombohedral Bi.", "Our list of phases has no other structure of this formula, so none was compared."], "caution": "Some of these results are doubtful; see the notes after them.", "structure": {"cell": {"a": 13.564, "b": 15.592, "c": 4.903}, "sites": [["Ba", "2a", 0, 0, 0], ["Ba", "4g", 0.0876, 0.2496, 0], ["Ba", "4g", 0.1694, 0.5211, 0], ["In", "4h", 0.1728, 0.7116, 0.5], ["Bi", "4g", 0.1647, 0.8206, 0], ["Bi", "4h", 0.0181, 0.4039, 0.5], ["Bi", "4h", 0.1561, 0.0939, 0.5]], "relaxed_in": "r²SCAN+rVV10", "before_relaxation": {"source": "a calculated one from the Alexandria database", "space_group": "Pbam", "cell": {"a": 13.748, "b": 15.864, "c": 4.973}, "sites": [["Ba", "2a", 0, 0, 0], ["Ba", "4g", 0.0887, 0.2503, 0], ["Ba", "4g", 0.1692, 0.5226, 0], ["In", "4h", 0.1725, 0.712, 0.5], ["Bi", "4g", 0.1634, 0.8207, 0], ["Bi", "4h", 0.0184, 0.4043, 0.5], ["Bi", "4h", 0.1552, 0.0945, 0.5]]}}, "values": {"formation_energy_eV_per_atom": -0.927, "energy_above_hull_meV_per_atom": 0, "cohesive_energy_eV_per_atom": 3.37, "band_gap_eV": 0.0, "states_at_fermi_level_per_eV_per_atom": 0.04, "unenhanced_sommerfeld_coefficient_mJ_per_K2_per_mol_of_atoms": 0.09, "density_g_per_cm3": 6.95, "volume_Å3_per_atom": 39.88, "magnetic_order": "none", "formation_energy_with_spin_orbit_eV_per_atom": -0.927, "band_gap_with_spin_orbit_eV": 0.0, "states_at_fermi_level_with_spin_orbit_per_eV_per_atom": 0.07, "dimensions_of_bonding": 3, "is_polar": false, "nearest_neighbours_Å": {"In–Bi": 2.96, "Bi–Bi": 3.04, "Ba–Bi": 3.54}, "neighbours": {"Ba1": "6 Bi (4 at 3.55 and 2 at 3.58 Å) and 2 Ba at 4.07 Å", "Ba2": "6 Bi at 3.54 to 3.59 Å, 1 Ba at 4.07 Å and 2 In at 4.11 Å", "Ba3": "7 Bi at 3.59 to 3.85 Å and 2 In at 3.85 Å", "In": "4 Bi (1 at 2.96, 2 at 2.99 and 1 at 3.15 Å) and 4 Ba (2 at 3.85 and 2 at 4.11 Å)", "Bi1": "2 In at 2.99 Å (110° apart) and 4 Ba at 3.54 to 3.85 Å", "Bi2": "1 Bi at 3.04 Å, 1 In at 3.15 Å (Bi–Bi–In 116°) and 6 Ba (2 at 3.56, 2 at 3.68 and 2 at 3.72 Å)", "Bi3": "1 In at 2.96 Å and 6 Ba (2 at 3.55, 2 at 3.57 and 2 at 3.59 Å)"}, "lowest_mixture_of_other_formulas": [{"formula": "Ba3InBi3", "space_group": "Pnma", "share_of_atoms": 0.431, "formation_energy_eV_per_atom": -0.997, "structure_is_by_analogy": true}, {"formula": "Ba3In2Bi4", "space_group": "C2/m", "share_of_atoms": 0.415, "formation_energy_eV_per_atom": -0.815, "structure_is_from": "Alexandria"}, {"formula": "Ba2Bi3", "space_group": "Immm", "share_of_atoms": 0.154, "formation_energy_eV_per_atom": -0.952, "structure_is_from": "the Materials Project"}], "energy_above_that_mixture_meV_per_atom": -13}, "notes_on_the_results": {"notes": ["The states at the Fermi level are averaged over about 0.1 eV. Its bands overlap so little that this average may be what gives it most of them, so they and the Sommerfeld coefficient are only rough.", "The relaxed crystal is itself among the listed phases, one built by analogy with a form of Ba₅In₂Sb₆.", "No moments survive from a start with parallel spins.", "Any gap is under 0.05 eV, as the valence and conduction bands touch or nearly do.", "With spin–orbit coupling it has no gap, as the valence and conduction bands overlap by at least 0.08 eV. Without it there is none, as they overlap by at least 0.02 eV. The two overlaps come from different k-points, so a change in them needn't all be the coupling's.", "Its bands, in r²SCAN+rVV10, touch or overlap only slightly, and that functional can close a real gap."], "on_the_method": {"known_error": "On compounds with a large volume per atom in our tests, it missed measured formation enthalpies by 0.06 eV per atom and volumes by 1.7% on average. Its competing phases and elements may have used any of our builds. Put on one zero, their energies agreed within 0.13 meV per atom in nine of ten, but about one magnetic run in fifty ended in another state."}}, "run_times": {"relaxation_and_ground_state": ["The learned potential PET-MAD, first guess at the structure, which DFT may not use (26 atoms): 16 s on 4 vCPUs (AMD EPYC).", "r²SCAN+rVV10 single point, 3 runs (26 atoms): from 13 s (40 k-points, light settings) to 18 s (40 k-points, spin-polarised, light settings) on 16 vCPUs (AMD EPYC), summing to 49 s.", "r²SCAN+rVV10 relaxation, 2 runs (26 atoms): 26 s (80 k-points, 2 steps) and 34 s (40 k-points, 7 steps) on 16 vCPUs (AMD EPYC).", "r²SCAN+rVV10 single point with band energies, 3 runs (26 atoms, 60 k-points): from 25 s (bands at 21 k-points) to 74 s (bands at 77 k-points) on 16 vCPUs (AMD EPYC), summing to 2.3 min.", "r²SCAN+rVV10 single point with density of states (26 atoms, 24 k-points, 192-point k-mesh for the density of states): 85 s on 16 vCPUs (Intel Xeon).", "r²SCAN+rVV10+SOC single point with density of states (26 atoms, 24 k-points, 192-point k-mesh for the density of states): 37 min on 16 vCPUs (Intel Xeon).", "r²SCAN+rVV10+SOC single point with band energies (26 atoms, 24 k-points, bands at 11 k-points): 60 s on 16 vCPUs (AMD EPYC).", "Together these used 12 vCPU-hours."]}}